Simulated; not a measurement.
{"material": "amorphous Al₅₁Si₄₉ oxynitride with 22% N", "family": "amorphous high-κ oxides", "design": {"base": "Al", "second": "Si", "second_percent": 49, "third": null, "third_percent": 0, "fourth": null, "fourth_percent": 0, "nitrogen": 22}, "nominal_atomic_percent": {"Al": 19.83, "N": 13.45, "O": 47.67, "Si": 19.05}, "method": "One cell of this glass, which learned potentials quenched from the melt and DFT then relaxed. One cell's values scatter about the glass's. Springs kept the hot anions from pairing. So fast a quench leaves more disorder than a real glass has, and the composition may really crystallise or unmix. VASP then calculated the cells in r²SCAN+rVV10 at one k-point, without spin. A learned potential proposes how the ions follow a strain or a field, and directions in which it slides are pinned. That can leave one cell's modulus a fifth too high. The moduli are Voigt's averages, an upper bound. Neighbours are counted within 1.32 times the cation's usual distance to its three nearest anions, and their means are over the cations. The mean bond length averages each kind of bond's median. The formation energy is from the elements' crystals and molecules, with no correction. The electrons' responses are plain r²SCAN's. The spectrum is of independent electrons on a finer mesh, with the empty bands raised by HSE06's shift. Tauc's line is fitted where α is 30,000 to 200,000 per cm, and no gap is given where it ends well below the cells' lowest transitions. The index is at 633 nm, from ε∞ in a finite field, with that spectrum's dispersion.", "check_against_measurements": {"summary": "Against measurements on dense films and bulk glasses of oxides and oxynitrides, this method's mean error, and its root-mean-square error in a change, were: density 1% low and 5% (45 cases); Young's modulus 18% low and 21% (29 cases); index 1% high and 3% (34 cases); dielectric constant κ 3% low and 37% (76 cases); Tauc gap 13% low and 23% (31 cases, and 1 with no value). Over amorphous materials of all sorts, they were 1% high and 2% for 50 bond lengths, and 1% high and 13% for 53 coordination numbers. No formation energy or thermal conductivity was compared.", "properties": {"density": {"bar": "met", "least_change_taken_as_resolved": "12%"}, "Young's modulus": {"bar": "missed, with an error in a change of 21% (23% among films), against a bar of 11% and 64% for predicting no change", "least_change_taken_as_resolved": "26%"}, "refractive index": {"bar": "missed, with an error in a change of 4.1% among films, against a bar of 3.5% and 19% for predicting no change", "least_change_taken_as_resolved": "7%"}, "dielectric constant κ": {"bar": "missed, with an error in a change of 37% (45% among films), against a bar of 15% and 90% for predicting no change", "least_change_taken_as_resolved": "57%"}, "Tauc gap": {"bar": "missed, with an error in a change of 23%, against a bar of 9% and 39% for predicting no change", "least_change_taken_as_resolved": "26%"}, "mean bond length": {"bar": "missed, with an error in a change of 2.7% among films, against a bar of 2% and 22% for predicting no change", "least_change_taken_as_resolved": "4%"}, "mean coordination number": {"bar": "missed, with an error in a change of 13% (15% among films), against a bar of 10% and 69% for predicting no change", "least_change_taken_as_resolved": "17%"}}}, "atoms_in_the_cell": {"Al": 20, "N": 14, "O": 49, "Si": 20}, "density_g_per_cm3": 2.88, "youngs_modulus_gpa": 142.313, "mean_coordination": 4.225, "mean_bond_length_angstrom": 1.751, "formation_energy_ev_per_atom": -2.588, "bulk_modulus_gpa": 84.286, "shear_modulus_gpa": 58.393, "failures": [], "structure_from_the_learned_potential": {"cubic_cell_side_angstrom": 10.645, "positions_angstrom": {"Al": [[9.263, 3.682, 5.323], [6.465, 5.828, 7.405], [1.675, 6.264, 9.835], [9.59, 9.405, 8.289], [9.638, 6.084, 9.653], [4.373, 4.749, 9.434], [8.395, 0.74, 6.839], [0.123, 2.315, 8.002], [0.65, 7.946, 1.744], [7.696, 4.835, 3.645], [0.844, 7.143, 6.963], [2.896, 4.004, 3.644], [4.045, 7.301, 7.996], [8.132, 8.7, 2.899], [5.677, 7.724, 4.136], [6.976, 5.266, 10.58], [8.285, 8.351, 10.502], [5.86, 1.385, 7.85], [9.189, 0.166, 1.83], [7.035, 0.076, 4.518]], "N": [[6.723, 1.246, 6.172], [7.56, 2.009, 8.67], [9.118, 5.269, 4.56], [6.549, 9.003, 5.075], [1.617, 7.817, 0.162], [3.856, 7.676, 4.211], [9.799, 0.706, 8.154], [4.83, 6.175, 6.561], [9.237, 1.351, 0.464], [4.441, 4.219, 2.538], [2.986, 4.993, 5.24], [10.562, 6.471, 2.533], [6.406, 8.559, 10.455], [3.979, 1.783, 1.43]], "O": [[4.263, 1.503, 7.203], [5.635, 8.532, 7.724], [10.427, 0.433, 3.008], [0.384, 5.489, 0.147], [10.347, 2.608, 4.57], [3.218, 4.13, 0.02], [5.652, 1.432, 3.846], [3.9, 8.723, 9.355], [9.446, 3.288, 7.104], [7.545, 3.242, 4.504], [1.643, 8.8, 2.861], [9.049, 7.945, 4.1], [2.332, 9.431, 5.335], [0.509, 6.185, 8.415], [8.404, 10.003, 9.692], [0.552, 0.492, 5.685], [0.487, 6.82, 5.33], [5.677, 0.173, 9.074], [8.8, 0.529, 5.096], [3.063, 2.266, 3.952], [6.431, 8.179, 2.513], [10.048, 3.707, 1.544], [1.269, 1.916, 0.858], [9.224, 8.951, 1.416], [2.496, 10.324, 0.422], [2.648, 7.348, 6.813], [3.294, 6.192, 9.151], [1.712, 2.475, 7.41], [5.626, 3.877, 0.009], [9.438, 7.871, 9.199], [3.766, 10.357, 3.335], [4.177, 3.967, 7.878], [5.524, 6.306, 1.089], [7.109, 4.235, 7.119], [8.113, 9.589, 7.187], [7.753, 10.439, 2.873], [7.153, 4.689, 1.966], [7.569, 7.05, 6.878], [2.223, 10.597, 7.703], [8.414, 4.671, 9.328], [3.064, 1.64, 9.527], [6.184, 5.967, 3.819], [4.097, 8.476, 1.26], [5.135, 3.537, 5.458], [0.365, 8.893, 7.189], [5.922, 5.818, 9.106], [8.246, 6.542, 0.206], [10.539, 3.035, 9.566], [1.698, 4.491, 2.496]], "Si": [[6.213, 2.447, 5.087], [8.696, 0.965, 9.546], [5.51, 9.279, 9.233], [3.451, 6.616, 5.48], [10.465, 2.544, 0.466], [10.269, 1.021, 4.476], [2.863, 9.075, 3.85], [10.021, 6.629, 4.168], [2.677, 1.276, 0.397], [5.657, 5.284, 2.385], [4.041, 1.308, 3.136], [1.388, 10.029, 6.461], [0.374, 5.015, 1.794], [8.123, 3.546, 8.155], [7.002, 8.523, 6.616], [5.597, 7.954, 1.109], [2.935, 8.82, 0.152], [2.853, 1.469, 7.93], [4.192, 4.482, 6.367], [4.302, 3.445, 1.017]]}}, "structure_relaxed_by_dft": {"cubic_cell_side_angstrom": 10.627, "positions_angstrom": {"Al": [[9.261, 3.678, 5.306], [6.453, 5.816, 7.396], [1.683, 6.234, 9.826], [9.574, 9.385, 8.27], [9.627, 6.067, 9.636], [4.369, 4.74, 9.42], [8.38, 0.756, 6.836], [0.128, 2.312, 7.985], [0.618, 7.953, 1.732], [7.693, 4.835, 3.635], [0.845, 7.127, 6.957], [2.88, 3.987, 3.65], [4.043, 7.296, 7.978], [8.126, 8.682, 2.895], [5.658, 7.712, 4.122], [6.968, 5.249, 10.571], [8.274, 8.332, 10.477], [5.85, 1.388, 7.829], [9.18, 0.167, 1.832], [7.027, 0.083, 4.516]], "N": [[6.708, 1.245, 6.15], [7.555, 1.993, 8.641], [9.108, 5.273, 4.565], [6.523, 8.992, 5.067], [1.6, 7.799, 0.161], [3.835, 7.645, 4.188], [9.795, 0.701, 8.14], [4.815, 6.16, 6.551], [9.219, 1.351, 0.469], [4.424, 4.21, 2.541], [2.961, 4.975, 5.242], [10.531, 6.469, 2.526], [6.395, 8.545, 10.434], [3.97, 1.774, 1.428]], "O": [[4.257, 1.489, 7.171], [5.624, 8.511, 7.715], [10.421, 0.437, 3.0], [0.378, 5.472, 0.148], [10.351, 2.614, 4.555], [3.201, 4.133, 0.022], [5.642, 1.435, 3.828], [3.885, 8.716, 9.34], [9.432, 3.281, 7.086], [7.539, 3.244, 4.496], [1.622, 8.795, 2.857], [9.046, 7.949, 4.108], [2.342, 9.414, 5.33], [0.516, 6.156, 8.401], [8.407, 9.98, 9.683], [0.569, 0.494, 5.673], [0.511, 6.817, 5.315], [5.663, 0.184, 9.058], [8.795, 0.545, 5.092], [3.051, 2.248, 3.951], [6.428, 8.163, 2.503], [10.017, 3.704, 1.554], [1.268, 1.926, 0.86], [9.238, 8.926, 1.416], [2.474, 10.308, 0.419], [2.642, 7.343, 6.807], [3.305, 6.189, 9.142], [1.715, 2.481, 7.388], [5.609, 3.865, 0.017], [9.409, 7.841, 9.161], [3.771, 10.327, 3.325], [4.169, 3.946, 7.869], [5.504, 6.293, 1.084], [7.089, 4.222, 7.109], [8.094, 9.583, 7.174], [7.749, 10.418, 2.873], [7.143, 4.678, 1.955], [7.557, 7.037, 6.863], [2.215, 10.579, 7.704], [8.404, 4.66, 9.312], [3.069, 1.647, 9.508], [6.179, 5.958, 3.813], [4.083, 8.466, 1.262], [5.121, 3.54, 5.432], [0.365, 8.874, 7.174], [5.923, 5.793, 9.097], [8.235, 6.53, 0.214], [10.503, 3.022, 9.547], [1.688, 4.478, 2.501]], "Si": [[6.204, 2.451, 5.076], [8.692, 0.961, 9.532], [5.494, 9.271, 9.22], [3.425, 6.599, 5.47], [10.44, 2.545, 0.472], [10.267, 1.024, 4.47], [2.855, 9.051, 3.837], [10.012, 6.624, 4.164], [2.671, 1.276, 0.394], [5.641, 5.271, 2.381], [4.038, 1.298, 3.13], [1.392, 10.005, 6.453], [0.367, 5.015, 1.795], [8.109, 3.536, 8.14], [6.992, 8.512, 6.601], [5.582, 7.939, 1.104], [2.915, 8.802, 0.152], [2.853, 1.469, 7.912], [4.173, 4.472, 6.358], [4.283, 3.439, 1.022]]}}, "run_times": ["melt and quench on the learned potential PET-MAD-S 1.6, 6 runs (98 to 103 atoms): 3,811 to 4,343 s each on 4 vCPUs (Intel Xeon).", "r²SCAN+rVV10 relaxation in VASP, 6 runs (98 to 103 atoms): 164 to 211 s each on 16 vCPUs (Intel Xeon).", "r²SCAN response to a field in VASP, 4 runs (98 to 100 atoms): 434 to 906 s each on 16 vCPUs (AMD EPYC, Intel Xeon).", "r²SCAN+rVV10 force constants in VASP, 4 runs (98 to 100 atoms): 341 to 856 s each on 16 vCPUs (AMD EPYC, Intel Xeon).", "r²SCAN+rVV10 elastic constants in VASP, 6 runs (98 to 103 atoms): 501 to 906 s each on 16 vCPUs (AMD EPYC, Intel Xeon).", "HSE06 levels in VASP, 4 runs (98 to 100 atoms): 95 to 133 s each on 16 vCPUs (AMD EPYC, Intel Xeon).", "r²SCAN optical spectrum in VASP, 4 runs (98 to 100 atoms): 326 to 423 s each on 16 vCPUs (Intel Xeon)."]}